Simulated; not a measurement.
{"formula": "SrSnTe2", "space_group": "R-3m", "property": "refractive index and optical absorption", "method": {"name": "r²SCAN+rVV10 by independent particles, moved to HSE06's gap, without excitons, local fields, phonons or spin–orbit coupling", "program": "dft", "known_error": "In our tests on 54 crystals with direct gaps over 1.2 eV, it missed the refractive index measured below the gap by 3% on average, while Abbe numbers were about a quarter too high, and absorption near the edge was often only half the measured."}, "notes": ["If p, d or f levels of Te form a band edge, spin–orbit coupling mixes them, which can brighten a weak or forbidden transition, though not one that parity forbids, and can shrink the spread between polarisations.", "The onsets share the error of HSE06's gap. In our tests on 150 semiconductors to which it gave 1 to 4 eV, HSE06 missed the measured gap by 0.3 eV on average, and was up to about 1 eV too narrow in ionic ones.", "Coordinates of k are in the reciprocal axes of the conventional cell.", "The remaining notes are on the crystal's structure and ground state.", "The gap in r²SCAN+rVV10 is typically 20 to 30% too narrow, by our tests.", "With spin–orbit coupling a gap in r²SCAN+rVV10 is usually too narrow, so it needn't be nearer the real one than the gap without."], "caution": "Some of these results are doubtful; see the notes after them.", "structure": {"cell": {"a": 4.603, "c": 22.794}, "sites": [["Sr", "3a", 0, 0, 0], ["Sn", "3b", 0, 0, 0.5], ["Te", "6c", 0, 0, 0.2462]], "relaxed_in": "r²SCAN+rVV10", "starting_structure": "a calculated one from the Alexandria database"}, "values": {"refractive_index_at_long_wavelengths": 3.21, "electronic_permittivity": 10.3, "refractive_index_at_589_nm": 4.12, "refractive_index_at_589_nm_by_polarisation": {"across c": 4.29, "along c": 3.76}, "birefringence_at_long_wavelengths": 0.13, "birefringence_at_589_nm": 0.522, "abbe_number": null, "onset_of_direct_absorption_at_1_per_μm_eV": 1.95, "onset_above_band_gap_eV": 0.29, "onset_of_direct_absorption_at_10_per_μm_eV": 2.27, "direct_absorption_at_589_nm_per_μm": 3.6, "efficiency_of_an_ideal_solar_cell_0.5_μm_thick_by_direct_absorption_percent": 21.6}, "ground_state": {"method": "r²SCAN+rVV10", "program": "dft", "energy_above_hull_meV_per_atom": 60, "magnetic_order": "none"}, "notes_on_the_results": {"notes": ["Every transition is moved up by 0.22 eV, which makes the least direct gap 1.66 eV, as in HSE06. That is also its band gap.", "The transition across r²SCAN+rVV10's least direct gap, at the zone-boundary point k = (0, 0, 1.5), is weak: its Kane energy 2|p|²/m is 0.63 eV, as a mean over polarisations (0.00 across c and 1.9 along c). The first transition at that point whose mean Kane energy is 1 eV or more lies 0.41 eV higher.", "Some polarisation reaches 1 per μm at 1.86 eV, and at 1.98 eV all of them do, a spread of 0.12 eV. By axis, it is first reached at 1.98 eV across c and 1.86 eV along c.", "Up to 9 eV, the mean ε₂, smoothed by 0.1 eV, has a peak of 25 at 3.7 eV.", "Light of 589 nm lies above the direct gap, so the index there is the real part of a complex one, which we haven't tested and which can change fast with the wavelength. The mean index rises by 0.4734 from 656 to 486 nm, for an Abbe number of 6.6, which doesn't count, since the crystal absorbs at or near those wavelengths.", "Sunlight (AM1.5G) offers 23.6 mA/cm² above the band gap of 1.66 eV, of which a film 500 nm thick on a mirror, with no reflection at its front, absorbs 17.3. With only the radiative loss of a perfect absorber with that gap, a film's efficiency would be 21.6%.", "Spin–orbit coupling, which is left out, narrows the least direct gap by 0.18 eV, and may move the onsets by as much. The absorption at 589 nm could then be much stronger.", "The remaining notes are on the crystal's structure and ground state.", "Another structure of this formula, one from OQMD in space group P4/mmm, lies 29 meV per atom below the crystal."]}, "run_times": {"this_property": ["HSE06 single point with band energies (4 atoms, 108 k-points, bands at 1 k-point): 10 s on 16 vCPUs (AMD EPYC).", "r²SCAN+rVV10 single point with independent-particle optics (4 atoms, 108 k-points, 58 bands, k·p interpolation between the k-points): 22 s on 4 vCPUs (AMD EPYC).", "r²SCAN+rVV10 single point with independent-particle optics (4 atoms, 108 k-points, 1 k-point for the optics, 13 empty bands): 10 s on 4 vCPUs (AMD EPYC).", "Together these used 4.8 vCPU-minutes."]}}